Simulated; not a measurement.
{"material": "amorphous SiO₂/largely crystalline HfO₂ with an oxide layer of Tc", "family": "dipole layers between amorphous silica and largely crystalline hafnia", "design": {"dopant": "Tc", "codopant": null, "share": 50}, "added_cations_1e14_per_cm2": {"Tc": 7.26}, "method": "Learned potentials made this structure. NEP89 quenched the two films, and PET-MAD relaxed them, and then, with every mass set to 25 u, melted the middle of the stack at 5000 K, held it at 3200 K for 4.5 ps, cooled it to 1400 K in 9 ps and then to 100 K, and relaxed it. r²SCAN at 500 eV (PAW, Γ point, dipole correction) then relaxed it for up to 12 steps, towards 0.12 eV/Å. Atoms tagged 0 stayed where the potentials put them, and those tagged 2 moved as one body. The undoped stacks' and crystalline oxides' values were calculated beforehand in the DFT code, with the same PAW files. A threshold shift is the vacuum step of a blank, which is the same stack with a layer of HfO₂, less this stack's. In trials with Tc alone, no chain of bonds joined the silica to the hafnia in 8 of 11 cells. The shift of such a cell is that of two separate faces with the oxide between them, and not of a bonded gate stack.", "check_against_measurements": {"summary": "This method missed its check against measured shifts twice. At first, against the stack with no layer, only three of La, Al, Y, Mg and Sc had the right sign, where four were asked. The blank was brought in after that, and Ti, Ta, Sr and three lanthanides were tried, the last with Y standing in for them in the melt. Differences between layers were then 0.32 V off (root mean square), where 0.25 was allowed and predicting no change gives 0.44. Against the blank, ten of the 11 shifts were too negative, and two of the three measured as positive weren't reproduced. The most negative shift was about twice the largest reported for it, and for the four new elements with negative measured shifts, differences were no better than predicting none. So the check supports a large change's direction, and not its size. Most measured doses are unknown, and two values are inferred from abstracts. The other elements, and the gap, thickness and energy, are unchecked.", "properties": {"threshold shift": {"bar": "missed, with differences between layers 0.32 V off, where 0.25 was allowed and predicting no change gives 0.44, and two of three measured positive shifts not reproduced", "least_change_taken_as_resolved": "0.75 V"}}}, "limits": "There is no silicon channel, gate metal or fixed charge, and the layer was put at the interface by hand. The potentials have no explicit long-range electrostatics. PET-MAD's energies favour large dipoles more than r²SCAN's do, so it probably exaggerates differences between layers. The slab's free faces can set its gap. The melt's height is fixed by an assumed volume for each oxide, which the added thickness mostly repeats.", "zero_of_the_shifts": "The blank only adds HfO₂ to HfO₂, which should shift nothing, yet its vacuum step lies 0.26 ± 0.05 V from that of the stack with no layer, for an unknown cause. So the zero of these shifts is unsure by about that much, and those from the blank were mostly more negative than the measured ones.", "failed": "Only 76 of the 128 cells gave a value, which is too few for a fair mean. Left out: 39 because the gap was under 0.2 eV; 13 because two atoms came too close in each of three melts.", "run_times": ["melt and quench of 2 cells with the learned potential PET-MAD, 64 runs (180 atoms): 2,883 to 8,793 s each on 4 vCPUs (AMD EPYC, Intel Xeon).", "r²SCAN relaxation, 114 runs (180 atoms): 167 to 1,161 s each on 16 vCPUs (AMD EPYC, Intel Xeon).", "HSE06 single point, 4 runs (180 atoms): 916 to 1,909 s each on 16 vCPUs (AMD EPYC, Intel Xeon).", "r²SCAN relaxation (180 atoms): 895 s on 16 vCPUs (AMD EPYC)."]}